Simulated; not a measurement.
{"formula": "Ta2CoRhSn2", "space_group": "Pm", "property": "band gap", "method": {"name": "HSE06, without phonons or spin–orbit coupling, but for the values that name the coupling", "program": "dft", "known_error": "In our tests on eight compounds of Cr, Fe, Co or Ni without moments, HSE06's gap was always wider than the measured one, by 0.5 to 2.3 eV, about as much as it lay above plain r²SCAN's."}, "notes": ["In our tests on eight semiconductors of Ru or Ir, HSE06's gaps were 0.3 eV wider than measured on average, and r²SCAN's were the nearer in six.", "The change that spin–orbit coupling makes to the gap is from HSE06 made self-consistent with it.", "Coordinates of k are in the reciprocal axes of the conventional cell.", "The remaining notes are on the crystal's structure and ground state.", "r²SCAN puts the magnetic metals Cr, Fe and Co too low in energy beside many of their compounds, so one that has been made can seem unstable, most of all where that element is among its competing phases."], "values": {"band_gap_eV": 1.26, "gap_type": "indirect", "valence_top_at": "Γ", "conduction_bottom_at": "zone-boundary point k = (0.5, 0.5, −0.5)", "least_direct_gap_eV": 1.39, "least_direct_gap_at": "Γ", "band_gap_with_spin_orbit_eV": 1.19, "least_direct_gap_with_spin_orbit_eV": 1.31}, "structure": {"cell": {"a": 7.407, "b": 4.268, "c": 14.169, "beta": 99.88}, "sites": [["Ta", "1a", 0, 0, 0], ["Ta", "1a", 0.2425, 0, 0.7491], ["Ta", "1a", 0.4902, 0, 0.4899], ["Ta", "1a", 0.7513, 0, 0.2491], ["Ta", "1b", 0.2383, 0.5, 0.2479], ["Ta", "1b", 0.4856, 0.5, 0.9959], ["Ta", "1b", 0.7419, 0.5, 0.7458], ["Ta", "1b", 0.9914, 0.5, 0.4894], ["Co", "1a", 0.0569, 0, 0.186], ["Co", "1a", 0.3029, 0, 0.9352], ["Co", "1a", 0.8063, 0, 0.4297], ["Co", "1b", 0.3028, 0.5, 0.4293], ["Rh", "1a", 0.5539, 0, 0.6821], ["Rh", "1b", 0.0544, 0.5, 0.683], ["Rh", "1b", 0.5564, 0.5, 0.1849], ["Rh", "1b", 0.8062, 0.5, 0.9353], ["Sn", "1a", 0.1195, 0, 0.3706], ["Sn", "1a", 0.3615, 0, 0.121], ["Sn", "1a", 0.6101, 0, 0.8736], ["Sn", "1a", 0.8652, 0, 0.6127], ["Sn", "1b", 0.1241, 0.5, 0.874], ["Sn", "1b", 0.3636, 0.5, 0.6129], ["Sn", "1b", 0.6185, 0.5, 0.3742], ["Sn", "1b", 0.8763, 0.5, 0.125]], "relaxed_in": "r²SCAN", "starting_structure": "a calculated one from the Open Quantum Materials Database"}, "ground_state": {"method": "r²SCAN", "program": "dft", "energy_above_hull_meV_per_atom": 14, "band_gap_eV": 1.03, "band_gap_with_spin_orbit_eV": 0.98, "magnetic_order": "none"}, "run_times": {"this_property": ["HSE06 single point with band energies (24 atoms, 40 k-points, bands at 5 k-points): 70 s on 32 vCPUs (AMD EPYC).", "HSE06 single point with band energies (24 atoms, 8 k-points, bands at 1 k-point): 29 s on 16 vCPUs (AMD EPYC).", "HSE06+SOC single point with band energies (24 atoms, 8 k-points, bands at 1 k-point): 2.3 min on 32 vCPUs (AMD EPYC).", "Together these used 2.0 vCPU-hours."]}}